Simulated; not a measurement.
{"formula": "GdScO3", "space_group": "R-3", "property": "magnetic ordering temperature, exchange couplings and magnons", "method": {"name": "r²SCAN fit to collinear orders' energies, with a classical Monte Carlo", "program": "The DFT code and UppASD 6.0.2", "known_error": "Our tests had too few crystals with such spins to give its error."}, "notes": ["The couplings are from the energies of collinear orders, with the relaxed crystal held. 13 runs were made, in cells of up to 20 atoms. The k-meshes have 32 to 64 points.", "The magnons are from linear spin-wave theory without anisotropy.", "The Curie–Weiss temperature is much rougher than an ordering temperature, and can have the wrong sign where couplings compete.", "A coupling's neighbours are the number of such pairs that an atom of its first site has, on average.", "With the same couplings, quantum spins S would have mean-field and Curie–Weiss temperatures (S + 1)/S times as large as these classical ones.", "The model leaves out the spins' dipolar energy, which matters where they order at a few kelvin.", "The remaining notes are on the crystal's structure and ground state.", "The gap in r²SCAN is typically 20 to 30% too narrow, by our tests.", "r²SCAN can choose the wrong magnetic order, or give one to a crystal that really has none."], "structure": {"cell": {"a": 5.583, "c": 14.856}, "sites": [["Gd", "6c", 0, 0, 0.1352], ["Sc", "6c", 0, 0, 0.3509], ["O", "18f", 0.0266, 0.3072, 0.2539]], "relaxed_in": "r²SCAN", "starting_structure": "a calculated one from the Open Quantum Materials Database"}, "values": {"neel_temperature_K": 4.3, "mean_field_temperature_K": 7.2, "curie_weiss_temperature_K": -6.7, "model_keeps_the_order": true, "magnon_bandwidth_meV": 0.53, "fastest_magnon_speed_km_per_s": 0.17, "slowest_magnon_speed_km_per_s": 0.13, "mean_spins_with_what_they_induce_μB": {"Gd": 7.0}, "chief_couplings": [{"pair": "Gd–Gd", "distance_Å": 3.36, "neighbours": 3, "spins": "opposed", "J_meV": -0.56}, {"pair": "Gd–Gd", "distance_Å": 4.02, "neighbours": 1, "spins": "opposed", "J_meV": -0.11}, {"pair": "Gd–Gd", "distance_Å": 5.58, "neighbours": 6, "spins": "parallel", "J_meV": -0.01}, {"pair": "Gd–Gd", "distance_Å": 5.91, "neighbours": 6, "spins": "parallel", "J_meV": 0.02}, {"pair": "Gd–Gd", "distance_Å": 6.51, "neighbours": 3, "spins": "opposed", "J_meV": 0.0}]}, "measured": ["Measured on GdScO3 (Pnma): Curie-Weiss temperature -6 K (approximate, Curie-Weiss fit 1.2-80 K, magnetic susceptibility).", "Measured on GdScO3 (Pnma): Néel temperature 2.6 K (by magnetisation and heat capacity, on a single crystal)."], "ground_state": {"method": "r²SCAN", "program": "dft", "energy_above_hull_meV_per_atom": 73, "magnetic_order": "antiferromagnetic"}, "notes_on_the_results": {"notes": ["They are fitted to E = −Σ J e·e over pairs of unit vectors, so a positive J favours parallel spins. There are 6 couplings, out to 6.7 Å, which take in those of longer bonds. Of the couplings, 1 is too small to tell from none, and taken as none. The fit misses the energies by 0.00 meV per spin, where those energies span 1.8 meV per spin.", "All of one atom's couplings add up to: Gd +1.87 meV. In such a sum each counts as positive where it favours this order. In the model, parallel spins lie 1.8 meV per spin above this order, with the structure held.", "In the model this order is stable against every small turn, so no spiral, canting or other order lies lower.", "The remaining notes are on the crystal's structure and ground state.", "The crystal lies 73 meV per atom above another structure of this formula, a measured one (COD 1539552) in space group Pnma."]}, "run_times": {"this_property": ["r²SCAN single point, 6 runs (spin-polarised): from 11 s (10 atoms, 4×4×4 k-mesh) to 26 s (20 atoms, 32 k-points) on 4 vCPUs (AMD EPYC), summing to 1.7 min.", "r²SCAN single point, 7 runs (20 atoms, spin-polarised): from 10 s (36 k-points) to 14 s (32 k-points) on 16 vCPUs (AMD EPYC), summing to 80 s.", "UppASD, classical Heisenberg Monte Carlo temperature scan with the model's ground state and spin waves (2 spins and 19 couplings per cell, supercells of some thousands of spins): 22 s on 16 vCPUs (AMD EPYC).", "Together these used 34 vCPU-minutes."]}}